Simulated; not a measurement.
{"formula": "ThSe3", "space_group": "P2_1/m", "property": "dielectric response", "method": {"name": "r²SCAN perturbation theory for the field, and r²SCAN+rVV10 finite displacements for the vibrations, at 0 K", "program": "dft", "known_error": "In our tests against measurements, in r²SCAN, electronic permittivities of main-group and closed-shell compounds were typically 4% too high (65 crystals), and static ones under 20 were 4% off (85, mostly measured at room temperature)."}, "notes": ["In our tests on crystals that have gaps under 1.5 eV and no Pb or Bi, the electronic permittivity was up to 40% off.", "The indices and the reflectance, at normal incidence, hold well below the gap and above the vibrations, and the polarisability is by Clausius and Mossotti's relation. A single permittivity is a mean over directions, and the single index and the reflectance follow from the mean electronic permittivity. The principal indices are listed lowest first, and the birefringence is their spread.", "Tensors have x along a and y in the plane of a and b, and a Born tensor is that of the atom at its site's listed position, with a row for each direction of the field. An element's sites are numbered in the structure's order.", "The listed frequencies are harmonic, at Γ and transverse, with each degenerate set given once. Stability away from Γ wasn't calculated.", "The values leave out spin–orbit coupling.", "The remaining notes are on the crystal's structure and ground state.", "The gap in r²SCAN+rVV10 is typically 20 to 30% too narrow, by our tests."], "values": {"static_permittivity": 10.1, "electronic_permittivity": 6.44, "ionic_permittivity": 3.63, "refractive_index": 2.54, "principal_refractive_indices": [2.287, 2.595, 2.71], "birefringence": 0.423, "reflectance_below_the_gap": 0.189, "electronic_polarisability_Å3_per_formula_unit": 17.9, "static_permittivity_tensor": [[11.2, 0, 0.02], [0, 12.7, 0], [0.02, 0, 6.3]], "electronic_permittivity_tensor": [[7.34, 0, 0], [0, 6.74, 0], [0, 0, 5.23]], "born_charges_e": [{"site": "Th", "mean": 4.25, "tensor": [[4.04, 0, 0.07], [0, 5.82, 0], [0.06, 0, 2.9]]}, {"site": "Se1", "mean": -1.01, "tensor": [[-0.6, 0, -0.08], [0, -1.74, 0], [-0.56, 0, -0.68]]}, {"site": "Se2", "mean": -0.93, "tensor": [[-0.33, 0, 0.04], [0, -1.77, 0], [0.52, 0, -0.7]]}, {"site": "Se3", "mean": -2.31, "tensor": [[-3.11, 0, -0.03], [0, -2.31, 0], [-0.02, 0, -1.52]]}], "infrared_active_frequencies_cm-1": [45, 101, 120, 140, 142, 144, 162, 180, 285], "permittivity_that_each_adds": [0.2, 0.02, 0.03, 0.09, 0.06, 1.95, 0.97, 0.28, 0.02], "other_optical_frequencies_cm-1": [44, 51, 61, 77, 103, 132, 142, 143, 148, 163, 180, 288], "highest_polar_longitudinal_frequency_cm-1": 287}, "structure": {"cell": {"a": 5.746, "b": 4.239, "c": 9.624, "beta": 97.33}, "sites": [["Th", "2e", 0.2161, 0.25, 0.3412], ["Se", "2e", 0.0355, 0.25, 0.8334], ["Se", "2e", 0.6255, 0.25, 0.8437], ["Se", "2e", 0.736, 0.25, 0.4388]], "relaxed_in": "r²SCAN+rVV10", "starting_structure": "a calculated one from the Materials Project"}, "ground_state": {"method": "r²SCAN+rVV10", "program": "dft", "energy_above_hull_meV_per_atom": 6, "magnetic_order": "none"}, "notes_on_the_results": {"notes": ["Light that passes straight through the layers has indices of 2.595 and 2.710, which differ by 0.114.", "For a field straight across the layers the static permittivity is 6.30. Of the 3.63 that the ions add to the mean permittivity, 1.95 comes from the vibration at 144 cm⁻¹ (kinetic energy 50% Th and 50% Se) and 0.97 from that at 162 cm⁻¹ (62% Se and 38% Th). The lowest vibration that adds 0.1 or more is at 45 cm⁻¹ (89% Se and 11% Th), and adds 0.20. The polar vibrations' mean frequency, weighted by what each adds and taken over inverse squares, is 121 cm⁻¹.", "The lowest optical vibration's kinetic energy is 88% Se and 12% Th, and the highest one's 99% Se.", "The structure's symmetry forbids piezoelectricity."]}, "run_times": {"this_property": ["r²SCAN+rVV10 finite-difference Γ-point phonons with their ground state (8 atoms, 72 k-points): 91 s on 16 vCPUs (Intel Xeon).", "r²SCAN DFPT permittivity and Born charges with their ground state (8 atoms, 72 k-points, further k-points of its own for the field's response): 40 s on 16 vCPUs (AMD EPYC).", "Together these used 35 vCPU-minutes."]}}